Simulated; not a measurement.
{"formula": "Ge2SbTe4", "space_group": "C2/m", "property": "surface energy and work function", "of": {"face": "(0 0 1)", "terminations": ["half a plane of Ge, with Te at 1.19 Å beneath it as cut", "half a plane of Ge, with Te at 1.56 Å beneath it as cut"]}, "method": {"name": "r²SCAN+rVV10 on a slab", "program": "dft", "known_error": "In our r²SCAN tests, work functions were 0.2 eV too low on average and up to 0.7 (37 faces of 16 crystals), and five elements' mean surface energies within 21% of measurement; compounds' are untested."}, "notes": ["The surface stress is rough: in our test on one face of a metal, it went from 0.8 to 1.9 N/m with the mesh and the thickness.", "The cut leaves half of one plane on each side, and a face that ends in a whole plane can have very different values.", "The cut breaks 9.2 Ge–Te (2.82 to 3.07 Å) and 3.1 Sb–Te (3.07 Å) bonds per nm², for the two new faces together.", "The slab's two sides differ, so its energy and stress are their means, and any pair of numbers is in the order of the terminations.", "The slab is bare and stoichiometric. A learned potential (PET-OMat) chose its cut and starting positions, from which r²SCAN+rVV10 relaxed it, with its middle held. A reconstruction may have been missed, and no other thickness was tried.", "The values leave out spin–orbit coupling."], "caution": "Some of these results are doubtful; see the notes after them.", "structure": {"cell": {"a": 16.068, "b": 4.076, "c": 7.153, "beta": 115.79}, "sites": [["Ge", "4i", 0.2544, 0, 0.282], ["Sb", "2a", 0, 0, 0], ["Te", "4i", 0.1291, 0, 0.4662], ["Te", "4i", 0.3694, 0, 0.04]], "relaxed_in": "r²SCAN+rVV10", "starting_structure": "a calculated one from the Alexandria database", "slab": {"atoms": 28, "thickness_A": 12.9, "surface_cell": {"a": 4.08, "b": 16.07, "gamma": 90.0}}}, "values": {"mean_surface_energy_J_per_m2": 0.35, "work_function_eV": [4.82, 4.61], "mean_tensile_surface_stress_averaged_over_directions_N_per_m": -0.1, "outer_atoms_move_out_from_slab_middle_A": [{"Ge": -0.04}, {"Ge": -0.61}]}, "ground_state": {"method": "r²SCAN+rVV10", "program": "dft", "energy_above_hull_meV_per_atom": 87, "magnetic_order": "none"}, "notes_on_the_results": {"notes": ["Relaxing moves Ge atoms by up to 1.7 Å, so the values are of a face that has rearranged, and may no longer end as it was cut.", "The atoms of so soft a crystal can stay where the learned potential left them, with forces under the limit, so the outer atoms' moves are unsure.", "Another cut of this face gives 0.33 J/m², as the mean of its two sides.", "Another cut of this face gives 0.35 J/m²."]}, "run_times": {"this_property": ["The learned potential PET-OMat, first guess at the structure, which DFT may not use (7 atoms): 11 s on 4 vCPUs (AMD EPYC).", "The learned potential PET-OMat, screening and relaxations of candidate slabs, 3 runs (at most 112 atoms): from 39 s (1 face) to 3.6 min (15 faces) on 16 vCPUs, summing to 5.2 min.", "r²SCAN+rVV10 relaxation in a fixed cell (14 atoms, 45 k-points, cell with vacuum, 6 steps): 3.5 min on 4 vCPUs (Intel Xeon Platinum 8259CL).", "r²SCAN+rVV10 relaxation in a fixed cell, 4 runs (cell with vacuum): from 44 s (28 atoms, 25 k-points, 7 steps) to 3.0 min (28 atoms, 27 k-points, 9 steps) on 16 vCPUs, summing to 5.8 min.", "r²SCAN+rVV10 single point, 2 runs: 50 s (7 atoms, 1,078 k-points) and 2.0 min (14 atoms, 98 k-points, cell with vacuum) on 4 vCPUs.", "r²SCAN+rVV10 single point, 8 runs: from 35 s to 2.3 min (both of those: 28 atoms, 56 k-points, cell with vacuum) on 16 vCPUs, summing to 8.8 min.", "r²SCAN+rVV10 single point with band energies (28 atoms, 49 k-points, bands at 20 k-points, cell with vacuum): 61 s on 16 vCPUs (AMD EPYC).", "Together these used 6.0 vCPU-hours.", "These runs were for 5 cuts of its faces together."]}}